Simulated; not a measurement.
{"formula": "TlBi3O4I2", "space_group": "Amm2", "property": "electric field gradients and quadrupole couplings", "method": {"name": "r²SCAN", "program": "dft", "known_error": "In our tests on 74 crystals, 83 quadrupole couplings of various elements lay typically 10% from the measured ones, and within 25% four times in five, though small ones can be far off."}, "notes": ["The gradients are for atoms at rest. Vzz is the tensor's principal value of largest size. A coupling is the size of eQVzz/h, for the isotope's tabulated quadrupole moment Q (Stone, IAEA, INDC(NDS)-0833, 2021, and for Bi arXiv:2503.19488). A site's number counts its element's sites in the structure's order. The gradients are calculated with harder PAW data than usual, which can change the gradients at elements other than Bi by about a tenth.", "Spin–orbit coupling is left out, which can move the gradients at and beside Tl, Bi and I. In our tests it moved some heavy elements' by next to nothing, and Bi's in Bi₂Se₃ by over half.", "The remaining notes are on the crystal's structure and ground state.", "The gap in r²SCAN is typically 20 to 30% too narrow, by our tests.", "With spin–orbit coupling a gap in r²SCAN is usually too narrow, so it needn't be nearer the real one than the gap without."], "values": {"sites": {"Tl": {"Vzz_1e21_V_per_m2": -5.95, "asymmetry": 0.69}, "Bi1": {"Vzz_1e21_V_per_m2": -13.9, "asymmetry": 0.71, "Vzz_axis": "along c", "isotope": "209Bi", "quadrupole_coupling_size_MHz": 142, "highest_NQR_line_MHz": 22.7}, "Bi2": {"Vzz_1e21_V_per_m2": -42.1, "asymmetry": 0.01, "Vzz_axis": "along c", "isotope": "209Bi", "quadrupole_coupling_size_MHz": 430, "highest_NQR_line_MHz": 71.6}, "Bi3": {"Vzz_1e21_V_per_m2": -14.3, "asymmetry": 0.71, "Vzz_axis": "along c", "isotope": "209Bi", "quadrupole_coupling_size_MHz": 146, "highest_NQR_line_MHz": 23.3}, "O": {"Vzz_1e21_V_per_m2": -6.16, "asymmetry": 0.25, "isotope": "17O", "quadrupole_coupling_size_MHz": 3.81, "highest_NQR_line_MHz": 1.13}, "I1": {"Vzz_1e21_V_per_m2": 7.73, "asymmetry": 0.06, "isotope": "127I", "quadrupole_coupling_size_MHz": 129, "highest_NQR_line_MHz": 38.5}, "I2": {"Vzz_1e21_V_per_m2": 8.28, "asymmetry": 0.13, "isotope": "127I", "quadrupole_coupling_size_MHz": 138, "highest_NQR_line_MHz": 41.2}}}, "structure": {"cell": {"a": 5.732, "b": 5.715, "c": 14.241}, "sites": [["Tl", "2a", 0, 0, 0], ["Bi", "2a", 0, 0, 0.3051], ["Bi", "2b", 0.5, 0, 0.4575], ["Bi", "2b", 0.5, 0, 0.8056], ["O", "8f", 0.2635, 0.2365, 0.3804], ["I", "2a", 0, 0, 0.6629], ["I", "2b", 0.5, 0, 0.149]], "relaxed_in": "r²SCAN", "starting_structure": "a calculated one, made by putting other elements into a structure from the Materials Project or the Crystallography Open Database and relaxing it with the learned potential PET-OMat"}, "ground_state": {"method": "r²SCAN", "program": "dft", "energy_above_hull_meV_per_atom": 34, "magnetic_order": "none"}, "notes_on_the_results": {"notes": ["By Löwdin's projections, Bi1's p orbital along the axis of Vzz holds 0.64 electrons, and the two across it 0.56 each on average; Bi2's p orbital along the axis of Vzz holds 0.74 electrons, and the two across it 0.52 each on average; Bi3's p orbital along the axis of Vzz holds 0.65 electrons, and the two across it 0.56 each on average. These counts move charge from anions to cations, so they compare only between sites with like neighbours, and to about 0.03 electron. In our tests such counts followed large changes of a gradient, but not always those of about 10%."]}, "run_times": {"this_property": ["r²SCAN single point with electric field gradients (10 atoms, 160 k-points, 800 eV cutoff): 54 s on 4 vCPUs (Intel Xeon).", "r²SCAN single point (10 atoms, 160 k-points): 52 s on 4 vCPUs (Intel Xeon).", "Together these used 7.1 vCPU-minutes."]}}